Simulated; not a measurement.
{"reaction": "[TaO(C₂H₄NO₂)(OH)₃]⁻ + C₂H₅NO₂ ⇌ [TaO(C₂H₄NO₂)₂(OH)₂]⁻ + H₂O", "what": "Exchange of hydroxide, oxide or water for C₂H₅NO₂, to give Ta(V) with 2 × glycinate, at a net charge of −1", "ligand": {"name": "glycinate", "as_a_neutral_molecule": "C₂H₅NO₂", "SMILES_without_its_movable_protons,_and_with_its_donors_numbered": "[NH2:1]CC([O-:2])=[O:3]"}, "about": "An equilibrium in water at 25 °C and infinite dilution, of the sort that decides what wet etches, cleans and polishes dissolve and keep in solution. A complex here has one central atom, and is given in its lowest form found, with whatever number of bound waters that has. Ions and ligands are crossed to fill series, so many of these species would really precipitate, polymerise or react further, or form too slowly to be seen, and none of that is considered.", "series": ["Exchange of hydroxide, oxide or water for C₂H₅NO₂, to give M(V) with 2 × glycinate, at a net charge of −1", "Exchange of hydroxide, oxide or water for L, with a charge of 0, to give Ta(V) with 2 × L, at a net charge of −1", "Exchange of hydroxide, oxide or water for C₂H₅NO₂, to give Ta(V) with n × glycinate, at a net charge of −1", "Exchange of hydroxide, oxide or water for C₂H₅NO₂, to give Ta(V) with 2 × glycinate, at a net charge of q"], "method": {"solvent": "There are two models of the water, both inside a continuum. The fuller one gives each solute 12 explicit outer waters, beyond any that are bound to its centre. The other has no outer waters. The continuum has no hydrogen bonds, and hydrates small or highly charged ions too weakly, so without outer waters a reaction that neutralises charge is often too favourable by many powers of ten.", "structures": "The learned potential OrbMol-v2, with a cheap continuum and corrections from DFT, searched the number of bound waters, the donors, the protons' places, the shape and the conformation. The lowest forms were then relaxed in B3LYP-D4 by PySCF, in C-PCM water with SMD's radii, with def2-SVP on H to F, def2-TZVP on heavier atoms (less the main groups' f functions), and diffuse functions on N, chalcogens and halogens. They were ranked by their free energy in ωB97M-V, the main method, less 8 kJ/mol for each bound water, which is our estimate of its gain from outer waters. The lowest was given outer waters, as were any close second and any likely form with one or two more bound waters, which may last only among outer ones. The lowest of those was then taken, by that method and the potential's vibrations, or by DFT's own where those were in doubt. It's used in every method. The model with no outer waters uses the form from which that cluster was begun, which needn't be its own lowest. Except under its clusters, a species is described below as it is with no outer waters.", "outer_waters": "The learned potential searched about 250 arrangements of the outer waters on that form, and B3LYP-D4 relaxed the whole of the likeliest cluster in which the solute keeps its protons and ligands. Its vibrations are from one-sided differences of DFT's forces, less the potential's estimate of their anharmonic error. A solute X has the chemical potential of X(H₂O)₁₂, less that of (H₂O)₁₂ at a twelfth of the liquid's concentration. One minimum so stands for the liquid's many arrangements. Bound waters may come off as it relaxes, which leaves more than 12 outer ones, and those further ones are subtracted at water's own chemical potential. The solute's conformation isn't searched again among the waters, so it may keep an inner hydrogen bond that they would really open. A free ligand, or an ion with only water's ligands, usually has the mean of two or three independent searches. Any CCSD(T) value with outer waters is ωB97M-V's, plus what CCSD(T) changes in the reaction without them, in which each proton is for this counted as H₃O⁺ less H₂O. There is none if a species has another form among the waters.", "free_energies": "All methods share the terms for nuclear motion: a rigid rotor with B3LYP-D4's unscaled harmonic vibrations, from differences of its forces, with Grimme's free-rotor entropy for modes under about 100 cm⁻¹. Small imaginary wavenumbers, which waters' nearly free turns often give, count as real. The terms include the spin's multiplicity and the symmetry number, which for a complex and its clusters is that of its donors on the nearest ideal polyhedron, halved if it's chiral and its ligand isn't. A linear complex has the whole molecule's, if that is larger. Other forms, conformers and orbital degeneracy aren't counted. Solutes are at 1 mol/L, and water is the pure liquid.", "stand_ins": "So it searched again, with a closed-shell element standing in for the centre, for the forms and outer waters of [TaO(C₂H₄NO₂)(OH)₃]⁻, and for the forms and outer waters of [TaO(C₂H₄NO₂)₂(OH)₂]⁻. DFT relaxed both results with the real element, and the second was taken if it was clearly lower or a new form.", "energies": "Final energies are single points by PySCF, in the def2-TZVPD basis with density fitting, in SMD's continuum of water at 25 °C, with SMD18's radii for Br and I and at least 2 Å for each metal. Elements past Kr have def2's scalar-relativistic core potentials, and there is no other relativity, no spin–orbit coupling and no counterpoise correction. The second continuum is C-PCM, with 1.2 times the van der Waals radii (1.32 Å for H, and at least 2.4 Å for metals) and no surface tensions. The values in a vacuum are on the same structures. There most ions with two or more negative charges don't bind their last electrons, which only the basis holds in. CCSD(T) is a composite estimate of its basis limit in a vacuum, with ωB97M-V's solvation energy added: Hartree–Fock in quadruple zeta, MP2's correlation extrapolated from triple and quadruple zeta (both by PySCF), and Psi4's DLPNO-CCSD(T) less its local MP2 in triple zeta, with its normal cut-offs, but for a tight one on pairs and looser ones on triples. The bases are jun-cc-pV(n+d)Z for H, B to F and Al to Cl, cc-pwCVnZ for the d block, and aug-cc-pwCVnZ less its highest diffuse shell for the heavier p block, with core potentials from Cu on. The d block's outer cores and the heavier p block's d shells are correlated, and other cores are frozen. On 14 small reactions of ours, the local approximation was 0.014 eV (0.6% of their mean size) from canonical CCSD(T) on average, and at most 0.04 eV (3%), and bound every complex a little too weakly. The local approximation can err more for a metal's oxo ions than for other species. On seven such reactions it was within 0.04 eV of canonical CCSD(T) for four, and off by 1.0, 2.2 and 2.3 powers of ten for the rest, the last being for HMnO₄'s pKa with no outer waters, which it puts at −2.0 against the canonical −4.3 (about 50% off).", "water": "With outer waters, a water molecule's chemical potential is the step from (H₂O)₁₂ to (H₂O)₁₃, by the means of about 16 searches of each. Without them, it's that of one molecule in the continuum, at 55.34 mol/L.", "properties": "Charges, spins and Wiberg's bond orders are of ωB97M-V's orbitals in SMD, in intrinsic atomic orbitals that are built on the free atoms' Hartree–Fock orbitals. The frontier levels are that calculation's too, where the lowest empty one is often a diffuse state, and the dipole is about the centre of mass.", "tests": "Of 464 species that were searched again with twice the starts, 13 came out over 14 kJ/mol lower with outer waters, which is 2.5 powers of ten in a constant, and 13 as much higher. The largest fall was 25 kJ/mol. Of 925 searches of outer waters on ions that had several, 1 ended over 25 kJ/mol above their middle one, or the lower of two. Such a stray is left out, but wouldn't be noticed in a complex with a ligand, which nearly always has only one. In 189 reactions with no outer waters, ωB97M-V/def2-QZVPPD was 2.9 kJ/mol from the main method on average (4.2% of their free energies' mean size). In 189 reactions with no outer waters, ωB97M-V by Psi4 was 0.9 kJ/mol from the main method on average (1.3% of their free energies' mean size).", "runs": "The runs below include those on rival forms, whose warnings needn't apply to the forms that are used."}, "results": [{"model": "with 12 outer waters", "equation": "[TaO(C₂H₄NO₂)(OH)₃]⁻ + C₂H₅NO₂ ⇌ [TaO(C₂H₄NO₂)₂(OH)₂]⁻ + H₂O", "known_error": "We found too few measured constants of this sort to check it. As a rough guide, this is the check of our binding constants. Against 553 binding constants that were measured, or follow from measured constants, ωB97M-V's values with 12 outer waters were 2.5 powers of ten off on average (50% of their mean size), with a mean error of +1.8.", "scatter": "Independent searches of one solute's outer waters scatter by about 6 kJ/mol, which here is a standard deviation of about 1.5 in the value.", "log₁₀ K of exchange": {"ωB97M-V": 1.8, "PBE0-D3(BJ)": -0.9, "r²SCAN-D4": -0.3, "CCSD(T)": 1.8}, "agreement": "The 4 methods differ in sign, and span 2.7, or 150% of ωB97M-V's value. They share the structures and the model of the water, whose errors aren't in that spread."}, {"model": "with no outer waters", "equation": "[TaO(C₂H₄NO₂)(OH)₃]⁻ + C₂H₅NO₂ ⇌ [TaO(C₂H₄NO₂)₂(OH)₂]⁻ + H₂O", "known_error": "We found too few measured constants of this sort to check it. As a rough guide, this is the check of our binding constants. Against 553 binding constants that were measured, or follow from measured constants, ωB97M-V's values with no outer waters were 9.3 powers of ten off on average (185% of their mean size), with a mean error of +9.3.", "log₁₀ K of exchange": {"ωB97M-V": -0.2, "PBE0-D3(BJ)": -1.0, "r²SCAN-D4": -1.3, "LC-ωPBE-D3(BJ)": -0.4, "CCSD(T)": -0.2}, "agreement": "The 5 methods agree in sign, and span 1.1. They share the structures and the model of the water, whose errors aren't in that spread.", "in_another_continuum": {"ωB97M-V in C-PCM": 1.8}}], "free_energy's_parts_kJ_per_mol": {"ωB97M-V energy in a vacuum": -186.0, "ωB97M-V SMD solvation": 161.5, "B3LYP-D4 nuclear motion, with spin and symmetry": 25.7, "total with no outer waters": 1.2, "ωB97M-V change to the model with outer waters": -11.3, "total with 12 outer waters": -10.1}, "species": [{"species": "[TaO(C₂H₄NO₂)(OH)₃]⁻", "spin": "singlet", "coordination_number": 6, "shape": "distorted octahedral", "opposite_each_other": ["O and carboxyl O of C₂H₄NO₂", "OH and OH", "OH and amine N of C₂H₄NO₂"], "bonds_to_the_centre": [{"donor": "carboxyl O of C₂H₄NO₂", "B3LYP-D4_lengths_Å": [2.247], "ωB97M-V_bond_orders": [0.32]}, {"donor": "amine N of C₂H₄NO₂", "B3LYP-D4_lengths_Å": [2.35], "ωB97M-V_bond_orders": [0.33]}, {"donor": "O", "B3LYP-D4_lengths_Å": [1.781], "ωB97M-V_bond_orders": [1.65]}, {"donor": "OH", "B3LYP-D4_lengths_Å": [1.977, 2.006, 2.008], "ωB97M-V_bond_orders": [0.79, 0.73, 0.74]}], "ωB97M-V_charges_e": {"Ta": 1.87, "C₂H₄NO₂": -0.54, "O": -0.85, "OH, on average": -0.49}, "most_positive_proton": {"on": "O", "ωB97M-V_charge_e": 0.404, "B3LYP-D4_bond_length_Å": 0.968}, "ωB97M-V_levels_eV": {"highest filled": -10.044, "lowest empty": 0.869}, "ωB97M-V_dipole_D": 7.34, "ωB97M-V_SMD_solvation_energy_kJ_per_mol": -326.7, "CCSD_T1_diagnostic": 0.0187, "B3LYP-D4_zero_point_energy_kJ_per_mol": 290.1, "symmetry_number": 1, "searched": {"relaxations by the learned potential": 1232, "constitutions ranked by DFT": 145, "forms that DFT began to relax": 30}, "other_forms": [{"form": "[Ta(C₂H₄NO₂)(OH)₅]⁻", "spin": "singlet", "shape": "pentagonal bipyramidal", "donors": {"amine N of C₂H₄NO₂": 1, "carboxyl O of C₂H₄NO₂": 1, "OH": 5}, "free_energy_above_it_with_no_outer_waters_kJ_per_mol": {"ωB97M-V": 20.1, "PBE0-D3(BJ)": 24.8, "r²SCAN-D4": 14.8, "LC-ωPBE-D3(BJ)": 23.8}}, {"form": "[TaO(C₂H₅NO₂)(OH)₄]⁻", "spin": "singlet", "shape": "octahedral", "donors": {"carboxyl O of C₂H₅NO₂": 1, "OH": 4, "O": 1}, "the_ligands'_movable_protons_are_on": {"amine N": 1}, "free_energy_above_it_with_no_outer_waters_kJ_per_mol": {"ωB97M-V": 29.1, "PBE0-D3(BJ)": 26.9, "r²SCAN-D4": 18.3, "LC-ωPBE-D3(BJ)": 31.0}}], "forms_compared_with_outer_waters": {"about": "Each is from its own search, and as DFT left it. Their free energies are by ωB97M-V and the learned potential's vibrations, and are unsure by about 10 kJ/mol. ", "forms": [{"form": "[TaO(C₂H₄NO₂)(OH)₃]⁻", "spin": "singlet", "shape": "octahedral", "donors": {"amine N of C₂H₄NO₂": 1, "carboxyl O of C₂H₄NO₂": 1, "O": 1, "OH": 3}, "free_energy_kJ_per_mol": 0}, {"form": "[Ta(C₂H₄NO₂)(OH)₅]⁻", "spin": "singlet", "shape": "pentagonal bipyramidal", "donors": {"amine N of C₂H₄NO₂": 1, "carboxyl O of C₂H₄NO₂": 1, "OH": 5}, "free_energy_kJ_per_mol": 16}]}, "its_clusters_with_outer_waters": [{"hydrogen_bonds_given_to_the_outer_waters": 3, "hydrogen_bonds_taken_from_them": 7, "ωB97M-V_charge_on_them_e": -0.29, "B3LYP-D4_bonds_to_the_centre_Å": {"carboxyl O of C₂H₄NO₂": [2.199], "amine N of C₂H₄NO₂": [2.363], "O": [1.811], "OH": [1.937, 1.993, 2.022]}, "ωB97M-V_chemical_potential_less_that_with_no_outer_waters_kJ_per_mol": -18.3}]}, {"species": "C₂H₅NO₂", "spin": "singlet", "the_ligands'_movable_protons_are_on": {"amine N": 1}, "most_positive_proton": {"on": "N", "ωB97M-V_charge_e": 0.39, "B3LYP-D4_bond_length_Å": 1.029}, "ωB97M-V_most_negative_donor's_charge_e": -0.76, "ωB97M-V_levels_eV": {"highest filled": -9.966, "lowest empty": 1.012}, "ωB97M-V_dipole_D": 15.44, "ωB97M-V_SMD_solvation_energy_kJ_per_mol": -195.6, "CCSD_T1_diagnostic": 0.016, "B3LYP-D4_zero_point_energy_kJ_per_mol": 213.5, "symmetry_number": 1, "searched": {"relaxations by the learned potential": 264, "constitutions ranked by DFT": 4, "forms that DFT began to relax": 11}, "its_clusters_with_outer_waters": [{"hydrogen_bonds_given_to_the_outer_waters": 3, "hydrogen_bonds_taken_from_them": 3, "ωB97M-V_charge_on_them_e": -0.06, "ωB97M-V_chemical_potential_less_that_with_no_outer_waters_kJ_per_mol": -8.4}, {"hydrogen_bonds_given_to_the_outer_waters": 2, "hydrogen_bonds_taken_from_them": 3, "ωB97M-V_charge_on_them_e": -0.11, "ωB97M-V_chemical_potential_less_that_with_no_outer_waters_kJ_per_mol": -5.4}, {"hydrogen_bonds_given_to_the_outer_waters": 3, "hydrogen_bonds_taken_from_them": 5, "ωB97M-V_charge_on_them_e": -0.12, "ωB97M-V_chemical_potential_less_that_with_no_outer_waters_kJ_per_mol": -6.4}]}, {"species": "[TaO(C₂H₄NO₂)₂(OH)₂]⁻", "spin": "singlet", "coordination_number": 7, "shape": "pentagonal bipyramidal", "opposite_each_other": ["O and OH"], "bonds_to_the_centre": [{"donor": "carboxyl O of C₂H₄NO₂", "B3LYP-D4_lengths_Å": [2.157, 2.167], "ωB97M-V_bond_orders": [0.46, 0.44]}, {"donor": "amine N of C₂H₄NO₂", "B3LYP-D4_lengths_Å": [2.307, 2.315], "ωB97M-V_bond_orders": [0.4, 0.4]}, {"donor": "O", "B3LYP-D4_lengths_Å": [1.802], "ωB97M-V_bond_orders": [1.58]}, {"donor": "OH", "B3LYP-D4_lengths_Å": [2.014, 2.101], "ωB97M-V_bond_orders": [0.73, 0.53]}], "ωB97M-V_charges_e": {"Ta": 1.83, "C₂H₄NO₂, on average": -0.42, "O": -0.88, "OH, on average": -0.56}, "most_positive_proton": {"on": "O", "ωB97M-V_charge_e": 0.389, "B3LYP-D4_bond_length_Å": 0.968}, "ωB97M-V_levels_eV": {"highest filled": -9.999, "lowest empty": 0.859}, "ωB97M-V_dipole_D": 4.09, "ωB97M-V_SMD_solvation_energy_kJ_per_mol": -330.0, "CCSD_T1_diagnostic": 0.0182, "B3LYP-D4_zero_point_energy_kJ_per_mol": 446.0, "symmetry_number": 0.5, "searched": {"relaxations by the learned potential": 528, "constitutions ranked by DFT": 59, "forms that DFT began to relax": 18}, "other_forms": [{"form": "[TaO(C₂H₄NO₂)(C₂H₅NO₂)(OH)₃]⁻", "spin": "singlet", "shape": "octahedral", "donors": {"carboxyl O of C₂H₅NO₂": 1, "amine N of C₂H₄NO₂": 1, "OH": 3, "O": 1}, "the_ligands'_movable_protons_are_on": {"amine N": 1}, "free_energy_above_it_with_no_outer_waters_kJ_per_mol": {"ωB97M-V": 24.0, "PBE0-D3(BJ)": 18.3, "r²SCAN-D4": 11.4, "LC-ωPBE-D3(BJ)": 27.7}}, {"form": "[TaO(C₂H₄NO₂)(C₂H₅NO₂)(OH)₃]⁻", "spin": "singlet", "shape": "octahedral", "donors": {"carboxyl O of C₂H₅NO₂": 1, "carboxyl O of C₂H₄NO₂": 1, "OH": 3, "O": 1}, "the_ligands'_movable_protons_are_on": {"amine N": 1}, "free_energy_above_it_with_no_outer_waters_kJ_per_mol": {"ωB97M-V": 24.9, "PBE0-D3(BJ)": 18.9, "r²SCAN-D4": 10.2, "LC-ωPBE-D3(BJ)": 29.5}}], "B3LYP-D4_harmonic_wavenumbers_cm⁻¹": "38 69 76 97 103 121 142 157 174 209 229 239 248 254 270 283 291 305 334 430 436 454 516 518 529 561 594 596 627 633 731 732 742 820 931 935 952 954 1072 1075 1103 1110 1158 1158 1310 1312 1339 1346 1384 1389 1427 1430 1582 1584 1662 1670 3075 3076 3135 3137 3481 3484 3552 3558 3810 3815", "B3LYP-D4_atoms_Å": "Ta 0.000 0.000 0.000; N 2.158 -0.493 -0.648; C 3.044 -0.918 0.444; C 2.204 -1.541 1.547; O 0.940 -1.289 1.466; O 2.719 -2.207 2.450; H 2.541 0.316 -1.142; H 2.073 -1.235 -1.348; H 3.821 -1.621 0.111; H 3.544 -0.036 0.872; N -1.510 -0.401 1.708; C -2.674 0.493 1.698; C -2.935 0.947 0.272; O -1.943 0.767 -0.540; O -4.003 1.470 -0.056; H -1.014 -0.348 2.600; H -1.805 -1.375 1.600; H -3.574 0.025 2.121; H -2.448 1.393 2.289; O 0.533 1.460 0.913; O 0.220 0.618 -1.904; O -0.635 -1.903 -0.627; H -0.601 0.984 -2.264; H -1.066 -1.918 -1.493", "its_clusters_with_outer_waters": [{"hydrogen_bonds_given_to_the_outer_waters": 3, "hydrogen_bonds_taken_from_them": 9, "ωB97M-V_charge_on_them_e": -0.45, "B3LYP-D4_bonds_to_the_centre_Å": {"carboxyl O of C₂H₄NO₂": [2.12, 2.13], "amine N of C₂H₄NO₂": [2.314, 2.315], "O": [1.824], "OH": [2.024, 2.09]}, "ωB97M-V_chemical_potential_less_that_with_no_outer_waters_kJ_per_mol": -45.3}], "the_first_cluster's_B3LYP-D4_atoms_Å": "Ta 0.000 0.000 0.000; N 2.197 -0.274 -0.678; C 3.065 -0.927 0.309; C 2.198 -1.781 1.209; O 0.941 -1.498 1.168; O 2.668 -2.663 1.939; H 2.567 0.640 -0.946; H 2.159 -0.839 -1.531; H 3.854 -1.533 -0.156; H 3.543 -0.164 0.941; N -1.485 -0.668 1.644; C -2.604 0.261 1.828; C -2.853 0.988 0.522; O -1.923 0.842 -0.362; O -3.855 1.691 0.344; H -1.003 -0.828 2.539; H -1.833 -1.584 1.349; H -3.524 -0.237 2.168; H -2.333 1.019 2.578; O 0.514 1.337 1.130; O 0.210 0.898 -1.802; O -0.668 -1.746 -0.935; H -0.615 1.240 -2.211; H -1.226 -1.583 -1.722; O -1.244 -3.908 0.672; H -1.002 -3.155 0.079; H -0.662 -3.828 1.455; O -1.980 -1.019 -3.462; H -1.066 -1.017 -3.817; H -2.161 -0.068 -3.327; O 0.810 -0.665 -3.958; H 0.700 -0.039 -3.196; H 1.181 -0.141 -4.682; O -0.316 3.845 0.051; H 0.343 3.843 -0.673; H -0.130 2.995 0.510; O 2.911 2.704 0.636; H 2.683 2.965 -0.278; H 2.105 2.217 0.919; O 1.617 0.630 3.506; H 1.212 0.933 2.652; H 1.621 1.412 4.076; O -2.742 3.702 -1.327; H -1.890 3.775 -0.830; H -3.267 3.071 -0.789; O -2.017 1.860 -3.216; H -2.316 2.575 -2.596; H -1.778 2.309 -4.040; O 0.402 -3.749 3.080; H 0.578 -4.553 3.591; H 1.277 -3.462 2.720; O 1.668 3.166 -1.865; H 1.182 2.300 -1.926; H 1.871 3.428 -2.774; O -0.230 -1.282 4.342; H 0.033 -2.154 3.980; H 0.490 -0.658 4.093; O 1.373 -2.939 -2.346; H 1.349 -2.290 -3.076; H 0.648 -2.611 -1.758"}], "run_times": ["a search by a learned potential (OrbMol-v2, with a cheap continuum), with single points by B3LYP-D4 in C-PCM water in PySCF, 5 runs (3 to 23 atoms): 18 to 504 s each on 8 vCPUs (AMD EPYC, Intel Xeon).", "relaxation of the likeliest forms by B3LYP-D4 in C-PCM water, in PySCF, 5 runs (17 to 23 atoms): 100 to 850 s each on 8 vCPUs (AMD EPYC).", "a search by a learned potential (OrbMol-v2, with a cheap continuum), with single points and forces by B3LYP-D4 in C-PCM water in PySCF, 2 runs (23 atoms): 599 to 649 s each on 8 vCPUs (AMD EPYC, Intel Xeon).", "a search by a learned potential (OrbMol-v2, with a cheap continuum and a closed-shell stand-in for the centre), with single points by B3LYP-D4 in C-PCM water in PySCF (23 atoms): 316 s on 8 vCPUs (Intel Xeon).", "a search by a learned potential (OrbMol-v2, with a cheap continuum and a closed-shell stand-in for the centre), with single points and forces by B3LYP-D4 in C-PCM water in PySCF, 2 runs (23 atoms): 510 to 530 s each on 8 vCPUs (Intel Xeon).", "relaxation of the likeliest forms by B3LYP-D4 in C-PCM water, in PySCF, 3 runs (3 to 10 atoms): 17 to 198 s each on 4 vCPUs (AMD EPYC).", "vibrations by B3LYP-D4 in C-PCM water, in PySCF, 2 runs (3 to 10 atoms): 5 to 87 s each on 4 vCPUs (AMD EPYC).", "def2-TZVPD single points in PySCF, in four functionals in SMD water, and in ωB97M-V also in C-PCM and a vacuum, 13 runs (3 to 21 atoms): 11 to 1,083 s each on 4 vCPUs (AMD EPYC, Intel Xeon).", "vibrations by B3LYP-D4 in C-PCM water, in PySCF, 6 runs (17 to 27 atoms): 315 to 1,338 s each on 16 vCPUs (AMD EPYC, Intel Xeon).", "a search of outer waters by a learned potential (OrbMol-v2, with a cheap continuum), 6 runs (46 to 60 atoms): 730 to 1,344 s each on 32 vCPUs (AMD EPYC).", "relaxation with outer waters by B3LYP-D4 in C-PCM water, in PySCF, 7 runs (46 to 56 atoms): 357 to 1,160 s each on 16 vCPUs (AMD EPYC).", "a search of outer waters by a learned potential (OrbMol-v2, with a cheap continuum), with a closed-shell stand-in for the centre, 3 runs (53 to 60 atoms): 1,082 to 1,516 s each on 32 vCPUs (AMD EPYC, Intel Xeon).", "def2-TZVPD single points in PySCF, in three functionals in SMD water, 3 runs (53 to 60 atoms): 673 to 1,331 s each on 32 vCPUs (AMD EPYC, Intel Xeon).", "vibrations with outer waters by B3LYP-D4 in C-PCM water, in PySCF, 8 runs (46 to 60 atoms): 1,447 to 4,086 s each on 32 vCPUs (AMD EPYC, Intel Xeon).", "def2-TZVPD single points in PySCF, in three functionals in SMD water, 3 runs (46 atoms): 569 to 579 s each on 16 vCPUs (AMD EPYC).", "a search by a learned potential (OrbMol-v2, with a cheap continuum), with single points and forces by B3LYP-D4 in C-PCM water in PySCF (30 atoms): 1,098 s on 16 vCPUs (AMD EPYC).", "relaxation of the likeliest forms by B3LYP-D4 in C-PCM water, in PySCF, 2 runs (27 to 30 atoms): 878 s each on 16 vCPUs (AMD EPYC).", "a search by a learned potential (OrbMol-v2, with a cheap continuum and a closed-shell stand-in for the centre), with single points and forces by B3LYP-D4 in C-PCM water in PySCF (30 atoms): 1,358 s on 16 vCPUs (AMD EPYC).", "def2-TZVPD single points in PySCF, in four functionals in SMD water, and in ωB97M-V also in C-PCM and a vacuum, 7 runs (24 to 27 atoms): 586 to 1,148 s each on 8 vCPUs (AMD EPYC).", "relaxation with outer waters by B3LYP-D4 in C-PCM water, in PySCF, 2 runs (60 atoms): 711 to 984 s each on 32 vCPUs (AMD EPYC, Intel Xeon)."]}